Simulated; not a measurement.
{"formula": "In4Se3", "space_group": "Pnnm", "property": "sound speeds, the Debye temperature, and rough estimates of the thermal conductivity", "method": {"name": "Christoffel's equation for sound, starting from the crystal as relaxed in rVV10", "program": "VASP 6.6.1", "run_in": "rVV10", "by_quantity": ["Debye temperature, longitudinal speed of sound, transverse speed of sound: rVV10, from the elastic constants"], "in_general": "The elastic constants, from strained cells in the ground state's own method, give the speeds and the Debye temperature. Cahill's model gives the conductivity of a glass, and Slack's formula a rough one for the crystal, with no scattering calculated and the anharmonicity guessed from Poisson's ratio. In our test on 51 measured crystals, with r²SCAN's elastic constants, Slack's was typically off by a factor of 2.6, either way. The ground state's own program gives the stresses. Our own scripts fit the elastic constants to them, and apply the published formulas."}, "values": {"longitudinal_sound_speed_of_a_polycrystal_in_km/s": 3.03, "shear_sound_speed_of_a_polycrystal_in_km/s": 1.66, "Debye_mean_of_the_sound_speeds_in_km/s": 1.83, "highest_sound_speed_in_any_direction_in_km/s": 3.36, "lowest_sound_speed_in_any_direction_in_km/s": 1.28, "acoustic_impedance_of_a_polycrystal_in_MRayl": 17.0, "Debye_temperature_from_the_elastic_constants_in_K": 176, "least_lattice_thermal_conductivity_at_300_K_by_Cahill's_model_in_W/(m_K)": 0.36, "lattice_thermal_conductivity_at_300_K_by_Slack's_formula_in_W/(m_K)": 0.7}, "structure": {"cell": {"a": 12.591, "b": 15.584, "c": 4.206}, "sites": [["In", "4g", 0.0217, 0.1843, 0], ["In", "4g", 0.1054, 0.4249, 0], ["In", "4g", 0.1451, 0.0322, 0], ["In", "4g", 0.1647, 0.711, 0], ["Se", "4g", 0.3465, 0.4232, 0], ["Se", "4g", 0.3509, 0.096, 0], ["Se", "4g", 0.366, 0.7711, 0]], "relaxed_in": "rVV10", "starting_structure": "a calculated one from the Materials Project"}, "notes_on_the_results": {"notes": ["Sound, from the elastic constants by VASP's rVV10: in a polycrystal 3.03 km/s lengthwise and 1.66 in shear, from a bulk modulus of 30.8 GPa, a shear modulus of 15.3 GPa and a density of 5.60 g/cm³. Its acoustic impedance is 17.0 MRayl.", "The three waves' speeds in km/s are 3.19, 1.70 and 1.51 along a; 2.59, 2.05 and 1.70 along b; 3.23, 2.05 and 1.51 along c. Over all directions they range from 1.28 to 3.36.", "Debye temperature: 176 K, from a mean speed of 1.83 km/s, which is over the single crystal's directions and weights the slowest waves most.", "Cahill's model gives 0.36 W/(m K) at 300 K for the conductivity that its lattice would have as a glass, which is roughly the least that it could have.", "Slack's formula gives 0.66 W/(m K) at 300 K, for 28 atoms in the primitive cell and a Grüneisen parameter of 1.69, which is only guessed from Poisson's ratio, 0.29. No scattering of phonons was calculated."]}, "run_times": {"this_calculation": ["The learned potential PET-OMat, finite-difference Hessian to precondition DFT's relaxation, 7 runs (28 atoms): 10 to 15 s each on 4 vCPUs (AMD EPYC), summing to 90 s.", "VASP, rVV10 relaxation in a fixed cell for the elastic constants, 7 runs (28 atoms, 280 k-points): from 47 min (2 steps) to 4.4 h (4 steps) on 32 vCPUs, summing to 18 h.", "VASP, rVV10 single point for the elastic constants (28 atoms, 280 k-points): 34 min on 32 vCPUs (AMD EPYC).", "Together these used 594 vCPU-hours."]}}